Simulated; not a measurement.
{"formula": "Sr2MnTiO6", "space_group": "Fm-3m", "property": "phonon spectrum", "method": {"name": "harmonic phonons by finite displacements in r²SCAN+U", "program": "The DFT code for the forces and phonopy 4.13 for the interpolation, with our own scripts for the force constants and sums", "known_error": "In our tests of r²SCAN on magnetic insulators, mostly with a U, the highest optical frequency at Γ, without any longitudinal shift, was typically 1% from the measured one and at worst 35% (17 crystals), and the entropy, which lacks the spins' part, up to 22% too low (4)."}, "notes": ["The force constants are from frozen waves at 4 distinct wavevectors, on a superlattice that is at least 10 Å across.", "Its magnetic state has less symmetry than its space group, as has any distortion that comes with it, which can split modes, and where it makes two kinds of one named point, the softer is listed.", "The LO–TO splitting is from Born charges and ε∞ found by perturbation theory with PBEsol+U, on the crystal as relaxed in PBEsol+U, with a U of 3.9 eV on Mn, so the longitudinal modes and the highest frequency are less sure than the rest.", "The sums over the modes are given whether or not the crystal survives to each temperature, and leave out anharmonicity, thermal expansion and the spins' part.", "An instability between the calculated wavevectors could be missed, as could a weak one to a uniform strain.", "The Debye temperature is that of a Debye spectrum with the same mean frequency, and can lie far from the usual one, which rests on the sound waves.", "The dispersion's lines are in the reciprocal axes of the conventional cell, and run from Γ up to the wave that doubles the primitive cell. A point with * is interpolated, which is least sure for the lowest branches, and can make a real mode imaginary. At ζ = 0 the longitudinal modes have their shift for that direction. The moments make some equivalent directions unlike. Each line is only one of those, and its indices don't say which.", "The remaining notes are on the crystal's structure and ground state.", "In our tests on oxides, the gap in r²SCAN with a U missed measured ones by 0.5 eV on average, and was about as often too wide as too narrow.", "r²SCAN+U can choose the wrong magnetic order, or give one to a crystal that really has none."], "caution": "The crystal's structure or ground state is in some doubt; see the notes after the results.", "values": {"has_imaginary_modes": false, "highest_frequency_cm-1": 818, "optical_frequencies_at_gamma_cm-1": [67, 70, 70, 150, 150, 150, 164, 164, 164, 234, 234, 242, 295, 295, 298, 430, 430, 430, 441, 442, 442, 536, 536, 537, 540, 544, 817], "frequencies_at_zone_boundary_cm-1": {"X": [104, 119, 120, 120, 121, 121, 182, 182, 183, 214, 258, 258, 283, 295, 295, 324, 324, 325, 342, 342, 457, 461, 461, 472, 512, 512, 533, 554, 740, 786], "L": [114, 114, 122, 124, 124, 137, 196, 196, 198, 199, 208, 238, 299, 306, 323, 324, 356, 357, 392, 393, 409, 410, 484, 487, 528, 530, 554, 556, 787, 803]}, "dispersion_cm-1": {"(ζ, 0, 0)": {"ζ = 0": [0, 0, 0, 67, 70, 70, 150, 150, 150, 164, 164, 178, 234, 242, 295, 295, 298, 427, 430, 430, 441, 442, 442, 458, 536, 537, 540, 544, 734, 817], "ζ = 1/2*": [90, 95, 96, 135, 137, 137, 137, 176, 176, 186, 187, 222, 262, 264, 308, 309, 311, 332, 391, 392, 457, 463, 464, 480, 519, 531, 531, 559, 758, 810], "ζ = 1": [106, 119, 120, 120, 121, 121, 182, 183, 183, 214, 265, 266, 284, 295, 296, 322, 323, 324, 340, 342, 456, 461, 462, 473, 512, 513, 533, 557, 741, 786]}, "(ζ, ζ, 0)": {"ζ = 0": [0, 0, 0, 67, 70, 70, 150, 150, 150, 164, 164, 178, 234, 242, 295, 295, 298, 427, 430, 430, 441, 442, 442, 458, 536, 537, 540, 544, 734, 817], "ζ = 1/2*": [99, 109, 120, 135, 135, 149, 187, 194, 196, 199, 205, 243, 271, 290, 316, 319, 328, 362, 390, 390, 414, 421, 485, 495, 518, 528, 547, 549, 773, 801], "ζ = 1": [104, 119, 120, 120, 121, 121, 182, 182, 183, 214, 258, 258, 283, 295, 295, 324, 324, 325, 342, 342, 457, 461, 461, 472, 512, 512, 533, 554, 740, 786]}, "(ζ, ζ, ζ)": {"ζ = 0": [0, 0, 0, 67, 70, 70, 150, 150, 150, 164, 164, 178, 234, 239, 295, 295, 298, 427, 430, 430, 441, 442, 442, 458, 536, 536, 540, 544, 735, 817], "ζ = 1/4*": [78, 78, 128, 134, 135, 136, 136, 147, 148, 182, 182, 198, 277, 281, 283, 321, 324, 381, 401, 401, 440, 440, 470, 473, 533, 534, 548, 551, 754, 817], "ζ = 1/2": [114, 114, 122, 124, 124, 137, 196, 196, 198, 199, 208, 238, 299, 306, 323, 324, 356, 357, 392, 393, 409, 410, 484, 487, 528, 530, 554, 556, 787, 803]}}, "density_of_states": {"bin_width_cm-1": 50, "percent_of_modes": [0, 2, 18, 9, 8, 10, 10, 8, 7, 8, 10, 3, 0, 0, 0, 5, 2]}, "mean_frequency_cm-1": 337, "mean_frequency_by_element_cm-1": {"Sr": 137, "Mn": 340, "Ti": 308, "O": 407}, "debye_temperature_of_the_mean_frequency_K": 646, "widest_gap_cm-1": 174, "branch_groups": [{"branches": 24, "range_cm-1": [0, 496], "kinetic_energy_percent": {"O": 52, "Sr": 25, "Ti": 12, "Mn": 12}}, {"branches": 4, "range_cm-1": [508, 560], "kinetic_energy_percent": {"O": 93}}, {"branches": 2, "range_cm-1": [734, 818], "kinetic_energy_percent": {"O": 94}}], "zero_point_energy_meV_per_atom": 62.6, "vibrational_free_energy_meV_per_atom": {"50 K": 62, "100 K": 61, "200 K": 52, "298 K": 35, "600 K": -53, "1000 K": -226}, "vibrational_entropy_J_per_K_mol_atoms": {"50 K": 0.9, "100 K": 4.5, "200 K": 12.8, "298 K": 19.9, "600 K": 35.2, "1000 K": 47.4}, "isochoric_heat_capacity_J_per_K_mol_atoms": {"50 K": 2.7, "100 K": 8.2, "200 K": 15.9, "298 K": 19.6, "600 K": 23.3, "1000 K": 24.3}, "isochoric_specific_heat_at_298_K_J_per_g_K": 0.525, "mean_on_site_force_constant_N_per_m": {"Sr": 112, "Mn": 427, "Ti": 311, "O": 187}, "rms_displacement_along_one_axis_at_298_K_Å": {"Sr": 0.074, "Mn": 0.049, "Ti": 0.057, "O": 0.08}, "rms_displacement_along_one_axis_at_0_K_Å": {"Sr": 0.039, "Mn": 0.033, "Ti": 0.037, "O": 0.057}}, "structure": {"cell": {"a": 7.702}, "sites": [["Sr", "8c", 0.25, 0.25, 0.25], ["Mn", "4a", 0, 0, 0], ["Ti", "4b", 0.5, 0.5, 0.5], ["O", "24e", 0.2465, 0, 0]], "relaxed_in": "r²SCAN+U (U = 1.7 eV on Mn and 1.4 eV on Ti)", "starting_structure": "a calculated one from the Materials Project"}, "ground_state": {"method": "r²SCAN+U", "program": "dft", "energy_above_hull_meV_per_atom": 0, "magnetic_order": "antiferromagnetic"}, "notes_on_the_results": {"notes": ["The optical frequencies at Γ are without the shift of the longitudinal modes, which takes none above the highest.", "The zone's boundary is listed only where a wave doubles the cell. The softest mode there has 100% of its kinetic energy on O, and moves the atoms mostly across the wavevector. O moves furthest.", "The forces are those of its calculated antiferromagnetic order at 0 K.", "The remaining notes are on the crystal's structure and ground state.", "In rougher runs, whose k-points may differ, another magnetic order lies only 1.3 meV per Mn above the one that is given, and has a gap in r²SCAN+U that is about 0.5 eV wider."]}, "run_times": {"this_property": ["r²SCAN+U single point (20 atoms, 108 k-points, spin-polarised): 26 s on 4 vCPUs (AMD EPYC).", "r²SCAN+U single point, 29 runs (spin-polarised): from 15 s (20 atoms, 108 k-points) to 49 s (40 atoms, 54 k-points) on 16 vCPUs (AMD EPYC), summing to 15 min.", "PBEsol+U single point, 2 runs (20 atoms, spin-polarised): 10 s (36 k-points) and 18 s (245 k-points) on 4 vCPUs (AMD EPYC).", "PBEsol+U relaxation (20 atoms, 36 k-points, spin-polarised, 5 steps): 19 s on 4 vCPUs (AMD EPYC).", "PBEsol+U single point with band energies (20 atoms, 245 k-points, bands at 39 k-points, spin-polarised): 12 s on 16 vCPUs (AMD EPYC).", "PBEsol+U single point with band energies (20 atoms, 245 k-points, bands at 6 k-points, spin-polarised): 23 s on 4 vCPUs (AMD EPYC).", "PBEsol+U DFPT permittivity and Born charges with their ground state (20 atoms, 96 k-points, 245-point k-mesh for the density and further k-points of its own for the field's response, spin-polarised): 99 s on 16 vCPUs (AMD EPYC).", "phonopy, phonon spectrum and thermal properties from given force constants (10 atoms): 4 s on 4 vCPUs (AMD EPYC).", "phonopy, phonon density of states from given force constants (10 atoms): 3 s on 4 vCPUs (AMD EPYC).", "phonopy, phonon dispersion from given force constants (10 atoms): 2 s on 4 vCPUs (AMD EPYC).", "Together these used 4.5 vCPU-hours."]}}